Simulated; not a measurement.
{"formula": "Ba4MnSn3O12", "space_group": "Im-3m", "property": "band gap and magnetic moments under pressure", "method": {"name": "r²SCAN+U (U = 1.7 eV on Mn), from cells of slightly less and more volume with the shape and atoms relaxed, at 0 K", "program": "dft", "known_error": "In our tests of r²SCAN on nine mostly stiff crystals without moments, the gap's dE/d ln V was on average 1.0 eV from the measured one and its dE/dP 7 meV per GPa, though a soft crystal's error per GPa can be many times that, and those tests say nothing of a magnet's slopes."}, "notes": ["The slopes leave out spin–orbit coupling, which can change them.", "The remaining notes are on the crystal's structure and ground state.", "In our tests on oxides, the gap in r²SCAN with a U missed measured ones by 0.5 eV on average, and was about as often too wide as too narrow.", "r²SCAN+U can choose the wrong magnetic order, or give one to a crystal that really has none."], "caution": "The crystal's structure or ground state is in some doubt; see the notes after the results.", "structure": {"cell": {"a": 8.154}, "sites": [["Ba", "8c", 0.25, 0.25, 0.25], ["Mn", "2a", 0, 0, 0], ["Sn", "6b", 0, 0.5, 0.5], ["O", "12d", 0.25, 0, 0.5], ["O", "12e", 0.2413, 0, 0]], "relaxed_in": "r²SCAN+U (U = 1.7 eV on Mn)", "starting_structure": "a calculated one from the Alexandria database"}, "values": {"gap_slope_with_pressure_meV_per_GPa": 51.6, "gap_slope_with_log_volume_eV": -8.25, "least_direct_gap_slope_with_log_volume_eV": null, "log_moment_slope_with_log_volume": 0.89, "hydrostatic_bulk_modulus_GPa": 160}, "ground_state": {"method": "r²SCAN+U", "program": "dft", "energy_above_hull_meV_per_atom": 41, "band_gap_eV": 1.61, "band_gap_with_spin_orbit_eV": 1.6, "magnetic_order": "ferromagnetic", "kind_of_order_is_decided_in_this_method": false}, "notes_on_the_results": {"notes": ["With 2% less and more volume (steps of 0.02 in ln V), and the shape and atoms relaxed, in the same magnetic order, the pressure changes by +3.35 and −3.04 GPa, which is a bulk modulus of 160 GPa.", "The r²SCAN+U gap changes by +166 meV when squeezed and by −164 meV when stretched, so dE/d ln V is −8.25 eV and dE/dP is 51.6 meV per GPa.", "The least direct gap is given no slope, since the cell folds the bands of a smaller one.", "The integral of the spin density's size, which is 0.18 μB per atom, changes by −1.66% when squeezed and by +1.92% when stretched, so d ln m/d ln V is 0.89. The net moment doesn't change.", "The remaining notes are on the crystal's structure and ground state.", "The magnetic order is undecided, since the lowest states are too close to rank with confidence. The spins lie 7.1 Å or more apart and hardly couple, so they would be paramagnetic at all but the lowest temperatures.", "The gap depends on the order: in r²SCAN+U and on the same k-points, another state, with opposed spins and no net moment, has a gap that is 0.14 eV wider."]}, "run_times": {"this_property": ["r²SCAN+U relaxation in a fixed cell, 3 runs (20 atoms, 6×6×6 k-mesh, spin-polarised): from 14 s (1 step) to 18 s (3 steps) on 16 vCPUs (AMD EPYC), summing to 47 s.", "r²SCAN+U single point with band energies, 3 runs (20 atoms, 6×6×6 k-mesh, bands at 9 k-points, spin-polarised): 11 to 12 s each on 16 vCPUs (AMD EPYC), summing to 34 s.", "Together these used 22 vCPU-minutes."]}}